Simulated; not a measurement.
{"material": "amorphous Ti₀.₉Ba₀.₁O₁.₆₃N₀.₁₈ on 4H-SiC", "family": "amorphous insulators on GaN and silicon carbide", "design": {"channel": "4H-SiC", "host": "Ti", "guest": "Ba", "share": 0.1, "nitrogen": 0.1}, "what": "one periodic stack of amorphous Ti₀.₉Ba₀.₁O₁.₆₃N₀.₁₈ and 4H-SiC(0001), with two interfaces", "formula": "Ba4Ti32C120H24N8O68Si120", "method": "Quenched from the melt with the learned potential PET-MAD, and partly relaxed in r²SCAN with the channel's inner planes held. The barriers use this stack's line-up, HSE06 edges for the channel, and dielectric-dependent PBE0 edges for the vibrating glass. The channel is two mirrored halves, whose backs are capped with hydrogen and face each other across a gap.", "check_against_measurements": {"summary": "Barriers for holes were compared with 18 photoemission values from three groups, mostly of simple oxides on GaN. A change of insulator within one group's values was 0.63 eV off, against 1.03 eV for predicting no change, but among the metal oxides alone it was hardly better than predicting no change. Barriers for electrons failed the same check (1.6 eV off, no better than no change), and oxynitrides, the interface's own dipole and the other properties are unchecked.", "properties": {"barrier for holes": {"bar": "missed, with an error in a change of 0.63 eV, where 0.5 was allowed and predicting no change gives 1.03", "least_change_taken_as_resolved": "0.65 eV"}}, "failed": {"barrier for electrons": "an error in a change of 1.63 eV, against a bar of 0.50 and 1.60 for predicting no change"}}, "known_limit": "Against 12 measured cases on GaN and SiC, ten of this method's conduction edges were within about 0.8 eV, as often high as low. MgO's was about 3 eV too low, and that of an oxide of Al and Ti 1.5 eV too high. So a change in the barrier for electrons between insulators was no better than predicting none.", "caveats": ["By our own rule, a cell is partly crystallised if its cations' strongest Bragg peak is over half a perfect crystal's. Glassy ones have 0.15 to 0.4 of it, and some lie between.", "The hybrid's gaps of these glasses can miss those of real films by about 2 eV either way. Silica's is 9.9 eV against a measured 8.9 (Afanas'ev and Stesmans, 2000), and MgO's barriers on GaN are 2.3 eV for holes and 0.1 for electrons, against a measured 1.2 and 2.8 (Supardan and colleagues, 2019)."], "quench_ps": 13.8, "partly_crystallised": false, "strongest_bragg_peak_of_the_cations": 0.231, "barriers_ev": {"electrons": -0.398, "holes": 1.393}, "r2scan_gap_at_one_k_point_ev": 1.658, "largest_force_left_ev_angstrom": 0.454, "structure_from_learned_potential": {"lattice_angstrom": [[9.228, 5.328, 0.0], [-9.228, 5.328, 0.0], [0.0, 0.0, 44.559]], "sites_fractional": [["Si", 0.9998, 0.5028, 0.6144], ["Si", 0.1648, 0.8349, 0.6144], ["Si", 1.0, 0.0039, 0.6145], ["Si", 0.1648, 0.3355, 0.6159], ["Si", 0.3292, 0.671, 0.6163], ["Si", 0.3329, 0.1727, 0.6148], ["Si", 0.5011, 0.5022, 0.615], ["Si", 0.6691, 0.8376, 0.6147], ["Si", 0.501, 0.003, 0.6146], ["Si", 0.6646, 0.3364, 0.6139], ["Si", 0.8371, 0.6733, 0.6153], ["Si", 0.8345, 0.1674, 0.6155], ["C", 0.1652, 0.6694, 0.6004], ["C", 0.3332, 0.0035, 0.6018], ["C", 0.166, 0.1704, 0.6009], ["C", 0.3325, 0.5035, 0.6024], ["C", 0.4995, 0.8347, 0.6015], ["C", 0.4983, 0.3358, 0.5998], ["C", 0.6675, 0.6696, 0.6014], ["C", 0.834, 0.0028, 0.6004], ["C", 0.6684, 0.1691, 0.6013], ["C", 0.8336, 0.5037, 0.6012], ["C", 0.0018, 0.8389, 0.6002], ["C", 0.9992, 0.3351, 0.6012], ["Si", 0.1664, 0.667, 0.5584], ["Si", 0.3332, 0.0007, 0.5588], ["Si", 0.1665, 0.1675, 0.5586], ["Si", 0.3329, 0.5005, 0.5592], ["Si", 0.4997, 0.8332, 0.5588], ["Si", 0.4994, 0.3337, 0.5581], ["Si", 0.6668, 0.6671, 0.5588], ["Si", 0.8335, 0.0005, 0.5583], ["Si", 0.6672, 0.1669, 0.5587], ["Si", 0.8335, 0.5009, 0.5587], ["Si", 0.0003, 0.8343, 0.5583], ["Si", 0.9998, 0.3334, 0.5587], ["C", 0.1667, 0.5, 0.5445], ["C", 0.3333, 0.8333, 0.5445], ["C", 0.1667, 1.0, 0.5445], ["C", 0.3333, 0.3333, 0.5445], ["C", 0.5, 0.6667, 0.5445], ["C", 0.5, 0.1667, 0.5445], ["C", 0.6667, 0.5, 0.5445], ["C", 0.8333, 0.8333, 0.5445], ["C", 0.6667, 1.0, 0.5445], ["C", 0.8333, 0.3333, 0.5445], ["C", 0.0, 0.6667, 0.5445], ["C", 0.0, 0.1667, 0.5445], ["Si", 0.1667, 0.5, 0.502], ["Si", 0.3333, 0.8333, 0.502], ["Si", 0.1667, 1.0, 0.502], ["Si", 0.3333, 0.3333, 0.502], ["Si", 0.5, 0.6667, 0.502], ["Si", 0.5, 0.1667, 0.502], ["Si", 0.6667, 0.5, 0.502], ["Si", 0.8333, 0.8333, 0.502], ["Si", 0.6667, 1.0, 0.502], ["Si", 0.8333, 0.3333, 0.502], ["Si", 0.0, 0.6667, 0.502], ["Si", 0.0, 0.1667, 0.502], ["C", 0.1667, 0.6667, 0.4878], ["C", 0.3333, 0.0, 0.4878], ["C", 0.1667, 0.1667, 0.4878], ["C", 0.3333, 0.5, 0.4878], ["C", 0.5, 0.8333, 0.4878], ["C", 0.5, 0.3333, 0.4878], ["C", 0.6667, 0.6667, 0.4878], ["C", 0.8333, 0.0, 0.4878], ["C", 0.6667, 0.1667, 0.4878], ["C", 0.8333, 0.5, 0.4878], ["C", 0.0, 0.8333, 0.4878], ["C", 0.0, 0.3333, 0.4878], ["Si", 0.1667, 0.6667, 0.4455], ["Si", 0.3333, 0.0, 0.4455], ["Si", 0.1667, 0.1667, 0.4455], ["Si", 0.3333, 0.5, 0.4455], ["Si", 0.5, 0.8333, 0.4455], ["Si", 0.5, 0.3333, 0.4455], ["Si", 0.6667, 0.6667, 0.4455], ["Si", 0.8333, 0.0, 0.4455], ["Si", 0.6667, 0.1667, 0.4455], ["Si", 0.8333, 0.5, 0.4455], ["Si", 0.0, 0.8333, 0.4455], ["Si", 0.0, 0.3333, 0.4455], ["C", 1.0, 0.5, 0.4315], ["C", 0.1667, 0.8333, 0.4315], ["C", 0.0, 0.0, 0.4315], ["C", 0.1667, 0.3333, 0.4315], ["C", 0.3333, 0.6667, 0.4315], ["C", 0.3333, 0.1667, 0.4315], ["C", 0.5, 0.5, 0.4315], ["C", 0.6667, 0.8333, 0.4315], ["C", 0.5, 1.0, 0.4315], ["C", 0.6667, 0.3333, 0.4315], ["C", 0.8333, 0.6667, 0.4315], ["C", 0.8333, 0.1667, 0.4315], ["Si", 1.0, 0.5, 0.389], ["Si", 0.1667, 0.8333, 0.389], ["Si", 0.0, 0.0, 0.389], ["Si", 0.1667, 0.3333, 0.389], ["Si", 0.3333, 0.6667, 0.389], ["Si", 0.3333, 0.1667, 0.389], ["Si", 0.5, 0.5, 0.389], ["Si", 0.6667, 0.8333, 0.389], ["Si", 0.5, 1.0, 0.389], ["Si", 0.6667, 0.3333, 0.389], ["Si", 0.8333, 0.6667, 0.389], ["Si", 0.8333, 0.1667, 0.389], ["C", 0.1667, 0.6667, 0.3748], ["C", 0.3333, 0.0, 0.3748], ["C", 0.1667, 0.1667, 0.3748], ["C", 0.3333, 0.5, 0.3748], ["C", 0.5, 0.8333, 0.3748], ["C", 0.5, 0.3333, 0.3748], ["C", 0.6667, 0.6667, 0.3748], ["C", 0.8333, 0.0, 0.3748], ["C", 0.6667, 0.1667, 0.3748], ["C", 0.8333, 0.5, 0.3748], ["C", 0.0, 0.8333, 0.3748], ["C", 0.0, 0.3333, 0.3748], ["H", 0.1667, 0.6667, 0.3508], ["H", 0.3333, 0.0, 0.3508], ["H", 0.1667, 0.1667, 0.3508], ["H", 0.3333, 0.5, 0.3508], ["H", 0.5, 0.8333, 0.3508], ["H", 0.5, 0.3333, 0.3508], ["H", 0.6667, 0.6667, 0.3508], ["H", 0.8333, 0.0, 0.3508], ["H", 0.6667, 0.1667, 0.3508], ["H", 0.8333, 0.5, 0.3508], ["H", 0.0, 0.8333, 0.3508], ["H", 0.0, 0.3333, 0.3508], ["Si", 0.0028, 0.5015, 0.0013], ["Si", 0.1698, 0.8352, 0.9992], ["Si", 0.0004, 0.0029, 0.9992], ["Si", 0.1676, 0.3366, 0.0003], ["Si", 0.3347, 0.6708, 0.0002], ["Si", 0.3385, 0.1689, 0.9998], ["Si", 0.5007, 0.4998, 0.9995], ["Si", 0.6666, 0.838, 0.9988], ["Si", 0.5, 0.0001, 0.0001], ["Si", 0.6712, 0.3358, 0.9999], ["Si", 0.8352, 0.6644, 0.9984], ["Si", 0.8362, 0.1697, 0.0014], ["C", 0.1681, 0.6689, 0.0148], ["C", 0.3343, 0.0011, 0.014], ["C", 0.1696, 0.1686, 0.0133], ["C", 0.336, 0.503, 0.0137], ["C", 0.5011, 0.8349, 0.0145], ["C", 0.5038, 0.3358, 0.0142], ["C", 0.6686, 0.6693, 0.012], ["C", 0.834, 0.0013, 0.0142], ["C", 0.6674, 0.1679, 0.0142], ["C", 0.8355, 0.5008, 0.0145], ["C", 0.0009, 0.8344, 0.0125], ["C", 0.0012, 0.3348, 0.0151], ["Si", 0.167, 0.6673, 0.0567], ["Si", 0.3333, 1.0, 0.0563], ["Si", 0.1672, 0.1668, 0.0561], ["Si", 0.334, 0.5006, 0.0563], ["Si", 0.5003, 0.8336, 0.0565], ["Si", 0.5008, 0.3338, 0.0564], ["Si", 0.6671, 0.6673, 0.0556], ["Si", 0.8332, 0.9999, 0.0564], ["Si", 0.6666, 0.1669, 0.0565], ["Si", 0.8335, 0.5001, 0.0566], ["Si", 1.0, 0.8333, 0.0557], ["Si", 0.0001, 0.3335, 0.057], ["C", 0.1667, 0.5, 0.0705], ["C", 0.3333, 0.8333, 0.0705], ["C", 0.1667, 1.0, 0.0705], ["C", 0.3333, 0.3333, 0.0705], ["C", 0.5, 0.6667, 0.0705], ["C", 0.5, 0.1667, 0.0705], ["C", 0.6667, 0.5, 0.0705], ["C", 0.8333, 0.8333, 0.0705], ["C", 0.6667, 1.0, 0.0705], ["C", 0.8333, 0.3333, 0.0705], ["C", 0.0, 0.6667, 0.0705], ["C", 0.0, 0.1667, 0.0705], ["Si", 0.1667, 0.5, 0.113], ["Si", 0.3333, 0.8333, 0.113], ["Si", 0.1667, 1.0, 0.113], ["Si", 0.3333, 0.3333, 0.113], ["Si", 0.5, 0.6667, 0.113], ["Si", 0.5, 0.1667, 0.113], ["Si", 0.6667, 0.5, 0.113], ["Si", 0.8333, 0.8333, 0.113], ["Si", 0.6667, 1.0, 0.113], ["Si", 0.8333, 0.3333, 0.113], ["Si", 0.0, 0.6667, 0.113], ["Si", 0.0, 0.1667, 0.113], ["C", 0.1667, 0.6667, 0.1272], ["C", 0.3333, 0.0, 0.1272], ["C", 0.1667, 0.1667, 0.1272], ["C", 0.3333, 0.5, 0.1272], ["C", 0.5, 0.8333, 0.1272], ["C", 0.5, 0.3333, 0.1272], ["C", 0.6667, 0.6667, 0.1272], ["C", 0.8333, 0.0, 0.1272], ["C", 0.6667, 0.1667, 0.1272], ["C", 0.8333, 0.5, 0.1272], ["C", 0.0, 0.8333, 0.1272], ["C", 0.0, 0.3333, 0.1272], ["Si", 0.1667, 0.6667, 0.1695], ["Si", 0.3333, 0.0, 0.1695], ["Si", 0.1667, 0.1667, 0.1695], ["Si", 0.3333, 0.5, 0.1695], ["Si", 0.5, 0.8333, 0.1695], ["Si", 0.5, 0.3333, 0.1695], ["Si", 0.6667, 0.6667, 0.1695], ["Si", 0.8333, 0.0, 0.1695], ["Si", 0.6667, 0.1667, 0.1695], ["Si", 0.8333, 0.5, 0.1695], ["Si", 0.0, 0.8333, 0.1695], ["Si", 0.0, 0.3333, 0.1695], ["C", 1.0, 0.5, 0.1835], ["C", 0.1667, 0.8333, 0.1835], ["C", 0.0, 0.0, 0.1835], ["C", 0.1667, 0.3333, 0.1835], ["C", 0.3333, 0.6667, 0.1835], ["C", 0.3333, 0.1667, 0.1835], ["C", 0.5, 0.5, 0.1835], ["C", 0.6667, 0.8333, 0.1835], ["C", 0.5, 1.0, 0.1835], ["C", 0.6667, 0.3333, 0.1835], ["C", 0.8333, 0.6667, 0.1835], ["C", 0.8333, 0.1667, 0.1835], ["Si", 1.0, 0.5, 0.226], ["Si", 0.1667, 0.8333, 0.226], ["Si", 0.0, 0.0, 0.226], ["Si", 0.1667, 0.3333, 0.226], ["Si", 0.3333, 0.6667, 0.226], ["Si", 0.3333, 0.1667, 0.226], ["Si", 0.5, 0.5, 0.226], ["Si", 0.6667, 0.8333, 0.226], ["Si", 0.5, 1.0, 0.226], ["Si", 0.6667, 0.3333, 0.226], ["Si", 0.8333, 0.6667, 0.226], ["Si", 0.8333, 0.1667, 0.226], ["C", 0.1667, 0.6667, 0.2402], ["C", 0.3333, 0.0, 0.2402], ["C", 0.1667, 0.1667, 0.2402], ["C", 0.3333, 0.5, 0.2402], ["C", 0.5, 0.8333, 0.2402], ["C", 0.5, 0.3333, 0.2402], ["C", 0.6667, 0.6667, 0.2402], ["C", 0.8333, 0.0, 0.2402], ["C", 0.6667, 0.1667, 0.2402], ["C", 0.8333, 0.5, 0.2402], ["C", 0.0, 0.8333, 0.2402], ["C", 0.0, 0.3333, 0.2402], ["H", 0.1667, 0.6667, 0.2642], ["H", 0.3333, 0.0, 0.2642], ["H", 0.1667, 0.1667, 0.2642], ["H", 0.3333, 0.5, 0.2642], ["H", 0.5, 0.8333, 0.2642], ["H", 0.5, 0.3333, 0.2642], ["H", 0.6667, 0.6667, 0.2642], ["H", 0.8333, 0.0, 0.2642], ["H", 0.6667, 0.1667, 0.2642], ["H", 0.8333, 0.5, 0.2642], ["H", 0.0, 0.8333, 0.2642], ["H", 0.0, 0.3333, 0.2642], ["O", 0.0759, 0.2228, 0.9122], ["O", 0.9483, 0.2594, 0.8596], ["Ti", 0.996, 0.7915, 0.8771], ["Ti", 0.1497, 0.7148, 0.8285], ["Ti", 0.1679, 0.6926, 0.682], ["O", 0.4456, 0.1093, 0.8173], ["O", 0.5852, 0.8287, 0.8366], ["Ti", 0.0656, 0.0767, 0.8216], ["Ti", 0.9704, 0.4953, 0.776], ["O", 0.3797, 0.5442, 0.748], ["O", 0.8612, 0.6988, 0.651], ["O", 0.3616, 0.1772, 0.9633], ["Ba", 0.4834, 0.6442, 0.9188], ["Ti", 0.7875, 0.1738, 0.889], ["O", 0.7072, 0.6712, 0.7507], ["Ti", 0.3673, 0.3715, 0.7466], ["O", 0.8858, 0.6004, 0.8602], ["Ti", 0.8524, 0.5134, 0.935], ["O", 0.8431, 0.3328, 0.6995], ["Ti", 0.5069, 0.3361, 0.9415], ["O", 0.4946, 0.485, 0.9623], ["O", 0.8559, 0.012, 0.8198], ["O", 0.9927, 0.009, 0.9629], ["O", 0.3328, 0.8453, 0.7016], ["O", 0.8792, 0.3705, 0.8055], ["Ti", 0.705, 0.3254, 0.7218], ["O", 0.6835, 0.8552, 0.6515], ["O", 0.2621, 0.2423, 0.8342], ["O", 0.4238, 0.2813, 0.908], ["O", 0.1659, 0.8326, 0.8618], ["O", 0.1622, 0.5605, 0.842], ["Ti", 0.3903, 0.6999, 0.8504], ["N", 0.0155, 0.7129, 0.7047], ["O", 0.0102, 0.6605, 0.9155], ["O", 0.0106, 0.5016, 0.6514], ["N", 0.7915, 0.0171, 0.9091], ["Ba", 0.3362, 0.0044, 0.9118], ["O", 0.3388, 0.5317, 0.807], ["O", 0.8131, 0.4968, 0.754], ["Ba", 0.2067, 0.9086, 0.7516], ["O", 0.1476, 0.019, 0.6994], ["O", 0.1863, 0.2321, 0.7554], ["O", 0.6932, 0.4807, 0.9105], ["O", 0.3309, 0.1913, 0.6517], ["O", 0.6678, 0.0625, 0.7948], ["O", 0.1154, 0.0071, 0.7934], ["Ti", 0.2187, 0.4105, 0.8352], ["O", 0.001, 0.0078, 0.6517], ["Ti", 0.1962, 0.1922, 0.6822], ["Ti", 0.6782, 0.0309, 0.9427], ["O", 0.3141, 0.6806, 0.6525], ["O", 0.6598, 0.8553, 0.9621], ["Ti", 0.1583, 0.6598, 0.9426], ["O", 0.3279, 0.6791, 0.9637], ["O", 0.8373, 0.8289, 0.6991], ["N", 0.6688, 0.479, 0.7042], ["O", 0.7102, 0.7052, 0.8732], ["O", 0.8352, 0.1708, 0.9642], ["O", 0.8489, 0.0436, 0.754], ["O", 0.1574, 0.3456, 0.9645], ["Ti", 0.5359, 0.9981, 0.8234], ["O", 0.9651, 0.9021, 0.8484], ["O", 0.6793, 0.1194, 0.8511], ["Ti", 0.5213, 0.3555, 0.6763], ["O", 0.6469, 0.337, 0.6497], ["N", 0.3455, 0.8044, 0.8153], ["Ti", 0.0103, 0.2087, 0.7444], ["Ti", 0.5068, 0.0121, 0.691], ["Ti", 0.0037, 0.8459, 0.6772], ["Ti", 0.4403, 0.2753, 0.8173], ["Ti", 0.3513, 0.6653, 0.777], ["O", 0.0437, 0.9312, 0.9061], ["O", 0.1811, 0.8305, 0.9626], ["Ti", 0.6873, 0.5503, 0.78], ["O", 0.7243, 0.6764, 0.8113], ["N", 0.0084, 0.5049, 0.9622], ["Ti", 0.8647, 0.202, 0.8237], ["O", 0.8457, 0.1611, 0.6527], ["O", 0.5072, 0.9994, 0.9635], ["O", 0.6773, 0.3445, 0.9625], ["O", 0.5274, 0.1941, 0.6986], ["O", 0.1511, 0.3259, 0.6531], ["N", 0.5037, 0.3794, 0.7784], ["N", 0.3541, 0.3303, 0.7039], ["Ti", 0.8129, 0.6496, 0.7189], ["O", 0.187, 0.5338, 0.9168], ["O", 0.5062, 0.4968, 0.6517], ["Ti", 0.0554, 0.3633, 0.9321], ["Ti", 0.6606, 0.0075, 0.7526], ["O", 0.0207, 0.6717, 0.7975], ["Ti", 0.7565, 0.8218, 0.8366], ["Ti", 0.0105, 0.3628, 0.679], ["O", 0.1471, 0.5198, 0.6985], ["Ti", 0.7017, 0.53, 0.8699], ["O", 0.6277, 0.1555, 0.7447], ["O", 0.4946, 0.833, 0.7578], ["O", 0.4001, 0.7928, 0.8827], ["O", 0.5836, 0.3963, 0.8416], ["O", 0.1533, 0.8249, 0.6517], ["O", 0.0098, 0.1909, 0.7011], ["Ba", 0.4779, 0.6603, 0.6952], ["O", 0.5026, 0.0048, 0.6513], ["O", 0.0588, 0.2575, 0.8091], ["N", 0.6588, 0.9777, 0.7038], ["O", 0.8817, 0.3462, 0.9135], ["Ti", 0.9711, 0.037, 0.9232], ["O", 0.1794, 0.6239, 0.7647], ["O", 0.9825, 0.3551, 0.7518], ["Ti", 0.8048, 0.9912, 0.6796], ["O", 0.6201, 0.1154, 0.9124], ["O", 0.3586, 0.5159, 0.864], ["O", 0.8342, 0.6399, 0.9621]]}, "structure_after_r2scan": {"lattice_angstrom": [[9.228, 5.328, 0.0], [-9.228, 5.328, 0.0], [0.0, 0.0, 44.559]], "sites_fractional": [["Si", 0.999, 0.4985, 0.6152], ["Si", 0.1643, 0.8309, 0.6138], ["Si", 0.9988, 0.9998, 0.614], ["Si", 0.1644, 0.3317, 0.616], ["Si", 0.3285, 0.6668, 0.6159], ["Si", 0.3322, 0.1696, 0.6147], ["Si", 0.5011, 0.4992, 0.6154], ["Si", 0.6679, 0.8339, 0.6143], ["Si", 0.5004, 0.9994, 0.615], ["Si", 0.6642, 0.3331, 0.6143], ["Si", 0.8354, 0.6689, 0.6155], ["Si", 0.8342, 0.1644, 0.6158], ["C", 0.1641, 0.6653, 0.6004], ["C", 0.3329, 0.0006, 0.6019], ["C", 0.1652, 0.167, 0.6008], ["C", 0.3324, 0.5, 0.6025], ["C", 0.4985, 0.8317, 0.6015], ["C", 0.4983, 0.3331, 0.6], ["C", 0.6669, 0.6664, 0.6014], ["C", 0.8331, 0.9999, 0.6004], ["C", 0.6678, 0.1662, 0.6017], ["C", 0.8333, 0.5002, 0.6015], ["C", 0.0006, 0.8347, 0.6002], ["C", 0.9989, 0.3322, 0.6014], ["Si", 0.166, 0.6661, 0.5584], ["Si", 0.3332, 0.0003, 0.5588], ["Si", 0.1664, 0.1669, 0.5585], ["Si", 0.333, 0.4999, 0.5593], ["Si", 0.4996, 0.8327, 0.5588], ["Si", 0.4994, 0.3333, 0.5583], ["Si", 0.6667, 0.6664, 0.5588], ["Si", 0.8333, 0.0002, 0.5583], ["Si", 0.6672, 0.1664, 0.5589], ["Si", 0.8335, 0.5002, 0.5589], ["Si", 1.0, 0.8335, 0.5583], ["Si", 0.9996, 0.3329, 0.5588], ["C", 0.1667, 0.5, 0.5445], ["C", 0.3333, 0.8333, 0.5445], ["C", 0.1667, 1.0, 0.5445], ["C", 0.3333, 0.3333, 0.5445], ["C", 0.5, 0.6667, 0.5445], ["C", 0.5, 0.1667, 0.5445], ["C", 0.6667, 0.5, 0.5445], ["C", 0.8333, 0.8333, 0.5445], ["C", 0.6667, 1.0, 0.5445], ["C", 0.8333, 0.3333, 0.5445], ["C", 0.0, 0.6667, 0.5445], ["C", 0.0, 0.1667, 0.5445], ["Si", 0.1667, 0.5, 0.502], ["Si", 0.3333, 0.8333, 0.502], ["Si", 0.1667, 1.0, 0.502], ["Si", 0.3333, 0.3333, 0.502], ["Si", 0.5, 0.6667, 0.502], ["Si", 0.5, 0.1667, 0.502], ["Si", 0.6667, 0.5, 0.502], ["Si", 0.8333, 0.8333, 0.502], ["Si", 0.6667, 1.0, 0.502], ["Si", 0.8333, 0.3333, 0.502], ["Si", 0.0, 0.6667, 0.502], ["Si", 0.0, 0.1667, 0.502], ["C", 0.1667, 0.6667, 0.4878], ["C", 0.3333, 0.0, 0.4878], ["C", 0.1667, 0.1667, 0.4878], ["C", 0.3333, 0.5, 0.4878], ["C", 0.5, 0.8333, 0.4878], ["C", 0.5, 0.3333, 0.4878], ["C", 0.6667, 0.6667, 0.4878], ["C", 0.8333, 0.0, 0.4878], ["C", 0.6667, 0.1667, 0.4878], ["C", 0.8333, 0.5, 0.4878], ["C", 0.0, 0.8333, 0.4878], ["C", 0.0, 0.3333, 0.4878], ["Si", 0.1667, 0.6667, 0.4455], ["Si", 0.3333, 0.0, 0.4455], ["Si", 0.1667, 0.1667, 0.4455], ["Si", 0.3333, 0.5, 0.4455], ["Si", 0.5, 0.8333, 0.4455], ["Si", 0.5, 0.3333, 0.4455], ["Si", 0.6667, 0.6667, 0.4455], ["Si", 0.8333, 0.0, 0.4455], ["Si", 0.6667, 0.1667, 0.4455], ["Si", 0.8333, 0.5, 0.4455], ["Si", 0.0, 0.8333, 0.4455], ["Si", 0.0, 0.3333, 0.4455], ["C", 1.0, 0.5, 0.4315], ["C", 0.1667, 0.8333, 0.4315], ["C", 0.0, 0.0, 0.4315], ["C", 0.1667, 0.3333, 0.4315], ["C", 0.3333, 0.6667, 0.4315], ["C", 0.3333, 0.1667, 0.4315], ["C", 0.5, 0.5, 0.4315], ["C", 0.6667, 0.8333, 0.4315], ["C", 0.5, 1.0, 0.4315], ["C", 0.6667, 0.3333, 0.4315], ["C", 0.8333, 0.6667, 0.4315], ["C", 0.8333, 0.1667, 0.4315], ["Si", 1.0, 0.5, 0.389], ["Si", 0.1667, 0.8333, 0.389], ["Si", 0.0, 0.0, 0.389], ["Si", 0.1667, 0.3333, 0.389], ["Si", 0.3333, 0.6667, 0.389], ["Si", 0.3333, 0.1667, 0.389], ["Si", 0.5, 0.5, 0.389], ["Si", 0.6667, 0.8333, 0.389], ["Si", 0.5, 1.0, 0.389], ["Si", 0.6667, 0.3333, 0.389], ["Si", 0.8333, 0.6667, 0.389], ["Si", 0.8333, 0.1667, 0.389], ["C", 0.1667, 0.6667, 0.3748], ["C", 0.3333, 0.0, 0.3748], ["C", 0.1667, 0.1667, 0.3748], ["C", 0.3333, 0.5, 0.3748], ["C", 0.5, 0.8333, 0.3748], ["C", 0.5, 0.3333, 0.3748], ["C", 0.6667, 0.6667, 0.3748], ["C", 0.8333, 0.0, 0.3748], ["C", 0.6667, 0.1667, 0.3748], ["C", 0.8333, 0.5, 0.3748], ["C", 0.0, 0.8333, 0.3748], ["C", 0.0, 0.3333, 0.3748], ["H", 0.1667, 0.6667, 0.3508], ["H", 0.3333, 0.0, 0.3508], ["H", 0.1667, 0.1667, 0.3508], ["H", 0.3333, 0.5, 0.3508], ["H", 0.5, 0.8333, 0.3508], ["H", 0.5, 0.3333, 0.3508], ["H", 0.6667, 0.6667, 0.3508], ["H", 0.8333, 0.0, 0.3508], ["H", 0.6667, 0.1667, 0.3508], ["H", 0.8333, 0.5, 0.3508], ["H", 0.0, 0.8333, 0.3508], ["H", 0.0, 0.3333, 0.3508], ["Si", 0.9998, 0.4989, 0.0012], ["Si", 0.1694, 0.8338, 0.999], ["Si", 0.0006, 0.0019, 0.9996], ["Si", 0.166, 0.3351, 0.0002], ["Si", 0.3327, 0.6689, 0.0], ["Si", 0.3371, 0.1672, 0.9999], ["Si", 0.4988, 0.499, 0.9999], ["Si", 0.6648, 0.8353, 0.9992], ["Si", 0.5016, 0.0, 0.9994], ["Si", 0.6697, 0.3354, 0.0008], ["Si", 0.8345, 0.6677, 0.0006], ["Si", 0.8353, 0.1682, 0.001], ["C", 0.1661, 0.6669, 0.0145], ["C", 0.3347, 1.0, 0.0134], ["C", 0.1692, 0.1681, 0.0132], ["C", 0.3343, 0.5018, 0.0137], ["C", 0.4996, 0.8338, 0.0142], ["C", 0.502, 0.3347, 0.0143], ["C", 0.6665, 0.668, 0.0128], ["C", 0.8333, 0.0, 0.014], ["C", 0.6676, 0.1678, 0.0139], ["C", 0.8344, 0.5013, 0.0148], ["C", 0.0021, 0.8351, 0.0131], ["C", 0.9997, 0.3332, 0.0149], ["Si", 0.1665, 0.6668, 0.0566], ["Si", 0.3335, 0.9996, 0.0561], ["Si", 0.1672, 0.1668, 0.0561], ["Si", 0.3336, 0.5004, 0.0562], ["Si", 0.4998, 0.8333, 0.0563], ["Si", 0.5003, 0.3335, 0.0565], ["Si", 0.6663, 0.6671, 0.056], ["Si", 0.8331, 0.9997, 0.0563], ["Si", 0.6666, 0.1667, 0.0564], ["Si", 0.8335, 0.5, 0.0569], ["Si", 0.0006, 0.8337, 0.0561], ["Si", 0.9997, 0.3332, 0.0569], ["C", 0.1667, 0.5, 0.0705], ["C", 0.3333, 0.8333, 0.0705], ["C", 0.1667, 1.0, 0.0705], ["C", 0.3333, 0.3333, 0.0705], ["C", 0.5, 0.6667, 0.0705], ["C", 0.5, 0.1667, 0.0705], ["C", 0.6667, 0.5, 0.0705], ["C", 0.8333, 0.8333, 0.0705], ["C", 0.6667, 1.0, 0.0705], ["C", 0.8333, 0.3333, 0.0705], ["C", 0.0, 0.6667, 0.0705], ["C", 0.0, 0.1667, 0.0705], ["Si", 0.1667, 0.5, 0.113], ["Si", 0.3333, 0.8333, 0.113], ["Si", 0.1667, 1.0, 0.113], ["Si", 0.3333, 0.3333, 0.113], ["Si", 0.5, 0.6667, 0.113], ["Si", 0.5, 0.1667, 0.113], ["Si", 0.6667, 0.5, 0.113], ["Si", 0.8333, 0.8333, 0.113], ["Si", 0.6667, 1.0, 0.113], ["Si", 0.8333, 0.3333, 0.113], ["Si", 0.0, 0.6667, 0.113], ["Si", 0.0, 0.1667, 0.113], ["C", 0.1667, 0.6667, 0.1272], ["C", 0.3333, 0.0, 0.1272], ["C", 0.1667, 0.1667, 0.1272], ["C", 0.3333, 0.5, 0.1272], ["C", 0.5, 0.8333, 0.1272], ["C", 0.5, 0.3333, 0.1272], ["C", 0.6667, 0.6667, 0.1272], ["C", 0.8333, 0.0, 0.1272], ["C", 0.6667, 0.1667, 0.1272], ["C", 0.8333, 0.5, 0.1272], ["C", 0.0, 0.8333, 0.1272], ["C", 0.0, 0.3333, 0.1272], ["Si", 0.1667, 0.6667, 0.1695], ["Si", 0.3333, 0.0, 0.1695], ["Si", 0.1667, 0.1667, 0.1695], ["Si", 0.3333, 0.5, 0.1695], ["Si", 0.5, 0.8333, 0.1695], ["Si", 0.5, 0.3333, 0.1695], ["Si", 0.6667, 0.6667, 0.1695], ["Si", 0.8333, 0.0, 0.1695], ["Si", 0.6667, 0.1667, 0.1695], ["Si", 0.8333, 0.5, 0.1695], ["Si", 0.0, 0.8333, 0.1695], ["Si", 0.0, 0.3333, 0.1695], ["C", 1.0, 0.5, 0.1835], ["C", 0.1667, 0.8333, 0.1835], ["C", 0.0, 0.0, 0.1835], ["C", 0.1667, 0.3333, 0.1835], ["C", 0.3333, 0.6667, 0.1835], ["C", 0.3333, 0.1667, 0.1835], ["C", 0.5, 0.5, 0.1835], ["C", 0.6667, 0.8333, 0.1835], ["C", 0.5, 1.0, 0.1835], ["C", 0.6667, 0.3333, 0.1835], ["C", 0.8333, 0.6667, 0.1835], ["C", 0.8333, 0.1667, 0.1835], ["Si", 1.0, 0.5, 0.226], ["Si", 0.1667, 0.8333, 0.226], ["Si", 0.0, 0.0, 0.226], ["Si", 0.1667, 0.3333, 0.226], ["Si", 0.3333, 0.6667, 0.226], ["Si", 0.3333, 0.1667, 0.226], ["Si", 0.5, 0.5, 0.226], ["Si", 0.6667, 0.8333, 0.226], ["Si", 0.5, 1.0, 0.226], ["Si", 0.6667, 0.3333, 0.226], ["Si", 0.8333, 0.6667, 0.226], ["Si", 0.8333, 0.1667, 0.226], ["C", 0.1667, 0.6667, 0.2402], ["C", 0.3333, 0.0, 0.2402], ["C", 0.1667, 0.1667, 0.2402], ["C", 0.3333, 0.5, 0.2402], ["C", 0.5, 0.8333, 0.2402], ["C", 0.5, 0.3333, 0.2402], ["C", 0.6667, 0.6667, 0.2402], ["C", 0.8333, 0.0, 0.2402], ["C", 0.6667, 0.1667, 0.2402], ["C", 0.8333, 0.5, 0.2402], ["C", 0.0, 0.8333, 0.2402], ["C", 0.0, 0.3333, 0.2402], ["H", 0.1667, 0.6667, 0.2642], ["H", 0.3333, 0.0, 0.2642], ["H", 0.1667, 0.1667, 0.2642], ["H", 0.3333, 0.5, 0.2642], ["H", 0.5, 0.8333, 0.2642], ["H", 0.5, 0.3333, 0.2642], ["H", 0.6667, 0.6667, 0.2642], ["H", 0.8333, 0.0, 0.2642], ["H", 0.6667, 0.1667, 0.2642], ["H", 0.8333, 0.5, 0.2642], ["H", 0.0, 0.8333, 0.2642], ["H", 0.0, 0.3333, 0.2642], ["O", 0.0919, 0.2197, 0.912], ["O", 0.9762, 0.2118, 0.8511], ["Ti", 0.994, 0.7757, 0.8788], ["Ti", 0.1239, 0.7129, 0.8225], ["Ti", 0.1584, 0.6659, 0.6801], ["O", 0.4427, 0.0847, 0.8171], ["O", 0.5453, 0.7824, 0.8315], ["Ti", 0.0355, 0.0147, 0.8218], ["Ti", 0.9662, 0.4553, 0.7748], ["O", 0.3669, 0.5092, 0.7509], ["O", 0.856, 0.69, 0.6515], ["O", 0.3605, 0.1748, 0.9631], ["Ba", 0.4617, 0.629, 0.9174], ["Ti", 0.7978, 0.1393, 0.8861], ["O", 0.7693, 0.6607, 0.7534], ["Ti", 0.3791, 0.3496, 0.7462], ["O", 0.855, 0.5905, 0.8636], ["Ti", 0.8439, 0.5274, 0.9394], ["O", 0.834, 0.3077, 0.7013], ["Ti", 0.5036, 0.3362, 0.9423], ["O", 0.493, 0.4862, 0.9625], ["O", 0.8286, 0.9487, 0.8146], ["O", 0.997, 0.0046, 0.9631], ["O", 0.3261, 0.8284, 0.7011], ["O", 0.8891, 0.3225, 0.8046], ["Ti", 0.6866, 0.2948, 0.7219], ["O", 0.6814, 0.8473, 0.6511], ["O", 0.2419, 0.2088, 0.8301], ["O", 0.4289, 0.2851, 0.9076], ["O", 0.1505, 0.8303, 0.8571], ["O", 0.1279, 0.5731, 0.8429], ["Ti", 0.3369, 0.6599, 0.8475], ["N", 0.0069, 0.6989, 0.7033], ["O", 0.0027, 0.6546, 0.9158], ["O", 0.0104, 0.4953, 0.6524], ["N", 0.806, 0.9962, 0.9097], ["Ba", 0.3481, 0.003, 0.9107], ["O", 0.27, 0.4902, 0.8072], ["O", 0.7972, 0.4186, 0.7558], ["Ba", 0.2074, 0.9085, 0.7469], ["O", 0.1465, 0.0073, 0.6979], ["O", 0.2099, 0.1885, 0.7556], ["O", 0.6885, 0.4789, 0.9138], ["O", 0.3293, 0.1872, 0.6515], ["O", 0.6567, 0.0357, 0.7925], ["O", 0.0925, 0.9228, 0.8002], ["Ti", 0.1797, 0.3472, 0.8361], ["O", 0.9983, 0.9993, 0.6514], ["Ti", 0.1918, 0.1859, 0.6817], ["Ti", 0.685, 0.0183, 0.942], ["O", 0.3096, 0.6706, 0.6523], ["O", 0.6566, 0.8462, 0.9623], ["Ti", 0.1497, 0.6506, 0.9425], ["O", 0.321, 0.673, 0.9633], ["O", 0.8342, 0.8213, 0.6981], ["N", 0.6557, 0.4542, 0.7073], ["O", 0.639, 0.6518, 0.8721], ["O", 0.8351, 0.1681, 0.9635], ["O", 0.8423, 0.022, 0.7513], ["O", 0.1533, 0.3417, 0.9644], ["Ti", 0.5222, 0.961, 0.821], ["O", 0.9212, 0.8693, 0.8538], ["O", 0.6889, 0.0784, 0.8481], ["Ti", 0.5197, 0.3468, 0.6762], ["O", 0.6489, 0.3332, 0.6502], ["N", 0.3239, 0.784, 0.8115], ["Ti", 0.0242, 0.1775, 0.7537], ["Ti", 0.4989, 0.9955, 0.6916], ["Ti", 0.0126, 0.8424, 0.6749], ["Ti", 0.4364, 0.2507, 0.8159], ["Ti", 0.3306, 0.6363, 0.7766], ["O", 0.0651, 0.9291, 0.9059], ["O", 0.1785, 0.8248, 0.9622], ["Ti", 0.725, 0.5301, 0.782], ["O", 0.7011, 0.6333, 0.8129], ["N", 0.9955, 0.4967, 0.9617], ["Ti", 0.8447, 0.1433, 0.8173], ["O", 0.8475, 0.1569, 0.653], ["O", 0.518, 0.0039, 0.9627], ["O", 0.678, 0.35, 0.9633], ["O", 0.5124, 0.177, 0.6968], ["O", 0.1508, 0.3185, 0.6532], ["N", 0.523, 0.3637, 0.7793], ["N", 0.3497, 0.3222, 0.7034], ["Ti", 0.8118, 0.6457, 0.7136], ["O", 0.1759, 0.5259, 0.9167], ["O", 0.5073, 0.4924, 0.6522], ["Ti", 0.0494, 0.3489, 0.9309], ["Ti", 0.6492, 0.9713, 0.7483], ["O", 0.9522, 0.6038, 0.7973], ["Ti", 0.7154, 0.7739, 0.8362], ["Ti", 1.0, 0.3346, 0.6811], ["O", 0.1414, 0.5052, 0.6992], ["Ti", 0.6691, 0.4997, 0.8723], ["O", 0.5873, 0.1008, 0.7404], ["O", 0.4907, 0.7948, 0.7572], ["O", 0.3779, 0.7697, 0.879], ["O", 0.5605, 0.354, 0.8447], ["O", 0.1517, 0.8174, 0.6512], ["O", 0.0128, 0.1779, 0.7007], ["Ba", 0.4582, 0.638, 0.6954], ["O", 0.5018, 0.9952, 0.6518], ["O", 0.0282, 0.1735, 0.7972], ["N", 0.6512, 0.9527, 0.7031], ["O", 0.8884, 0.3109, 0.9067], ["Ti", 0.9909, 0.0333, 0.9231], ["O", 0.1639, 0.6171, 0.7645], ["O", 0.0171, 0.3374, 0.7521], ["Ti", 0.8039, 0.9778, 0.6792], ["O", 0.6262, 0.0817, 0.9083], ["O", 0.2995, 0.4715, 0.8634], ["O", 0.8338, 0.6556, 0.9636]]}, "definitions": "The barrier for holes is the channel's valence edge less the insulator's, and that for electrons is the insulator's conduction edge less the channel's. By our own rule, the glass's valence edge passes over one filled level for every 20 anions, which in oxides usually puts it 0.2 to 0.7 eV under the highest, and with nitrogen can put it further. Its conduction edge passes over up to as many empty levels that are spread over fewer than ten atoms.", "run_times": ["r²SCAN and HSE06 on the channel's crystal (8 atoms): 8 s on 16 vCPUs (Intel Xeon).", "melt, quench and vibrations of the glass with PET-MAD, 6 runs (104 atoms): 1,143 to 1,700 s each on 4 vCPUs (Intel Xeon).", "r²SCAN relaxation of the glass in the DFT code, 6 runs (104 atoms): 230 to 716 s each on 16 vCPUs (AMD EPYC, Intel Xeon).", "levels of the glass in the DFT code, once with HSE06 and twice with dielectric-dependent PBE0, 6 runs (104 atoms): 308 to 1,973 s each on 16 vCPUs (AMD EPYC, Intel Xeon).", "melt and quench of the insulator on the channel with PET-MAD, 10 runs (280 atoms): 973 to 1,430 s each on 16 vCPUs (AMD EPYC, Intel Xeon).", "r²SCAN relaxation of the stack in the DFT code, 10 runs (376 atoms): 237 to 542 s each on 16 vCPUs (AMD EPYC, Intel Xeon)."]}